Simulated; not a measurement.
{"film": "amorphous Ga–Zn oxide (Ga:Zn = 1:1)", "defect": "one added H", "method": "Plane-wave PAW DFT in VASP 6.6.1, with the potentials In_d, Ga_d_GW, Zn, O and H, at 450 eV, in a periodic amorphous cell of about 72 metal atoms, made self-consistent at the one k-point (¼, ¼, ¼). Each run begins with a rough one in PBEsol, which in a charged cell gives a BRMIX warning, as it starts from neutral atoms. Every run is a single point at a structure that r²SCAN relaxed in our DFT code, in a cell that a learned potential had quenched. A defect's structure is a minimum from a search about one site. It needn't be the lowest there, nor its charge the stable one. The cell has one defect for about 100 O, and a uniform background cancels any charge. Its O are matched to the perfect film's by the least movement, which also names any vacant site, and a distance from the defect is from the nearest of that site and its H. r²SCAN and LAK are meta-GGAs, and HSE06 is a screened hybrid. A shift is a core electron's binding energy, as XPS sees it, less its element's mean in the perfect cell. An initial-state shift has no hole, and is that of the depth of r²SCAN's 1s level, for the metals too. A shift with the hole comes from the cost in total energy of taking an electron from one atom's O 1s, In 3d, Ga 2p or Zn 2p shell and out of the cell, while the valence electrons relax, without spin, and the atoms and the other core electrons are held. That cost less the 1s level's depth is set against its mean over eight O, or two atoms of that metal, drawn at random from the perfect cell, and the difference is added to the initial-state shift. A defect's cell is aligned with the perfect one on the levels of the half of the atoms that lie furthest from the defect. The atoms described are any hydroxyl's O, the nearest metal to any H on metal and, where electrons are trapped, the nearby metal or pair of metals whose spheres gain most s electrons in r²SCAN. Beside an H, those must also match the metals that hold the electrons in our DFT code. If that leaves no O or no metal, the most changed one is added, which is that within 4 Å whose 1s level the defect moves most, up or down. In, Ga and Zn count as bonded to O within 2.65, 2.35 and 2.5 Å, and to H within 2.45, 2.2 and 2.25, and H to O within 1.3.", "film's_making": "The film is modelled by 8 cubic, periodic and stoichiometric cells of 162 atoms, with no surface and no hydrogen of their own. A learned potential cooled each from a melt, at 10 K/ps from 1,900 to 700 K, at no pressure. r²SCAN relaxed the cells to zero pressure, though a cube keeps a shear stress of about 1 GPa, and aged them: it put a vacancy (neutral, and +2) or a proton at each O, or a hydride beside each metal atom, relaxed, undid that and relaxed again, and kept any form that was over 0.04 eV lower with no O–O or metal–metal bond. A wider search can still find lower ones. A sputtered or ALD film isn't made so, and its structure may differ.", "known_errors": "An initial-state shift can have the wrong sign beside a defect: in our first 450 or so defects, r²SCAN's hole added 0.4 to 1.0 eV at a hydroxyl, and took 0.3 to 1.0 eV from a metal with trapped electrons, 0.2 ± 0.1 from a hydride's metal and 0.1 ± 0.2 from an O beside a vacancy. Beside a charged defect that was alone, with no free carriers, the shifts would be roughly 0.2 eV higher for each positive charge and lower for each negative one, which can be 100% of them, and that isn't added. The few drawn atoms leave the zero of the shifts with a hole unsure by about 0.04 eV, or 8% of a shift of 0.5 eV. In five defects' cells, a cutoff of 600 eV or four k-points moved r²SCAN's shifts by at most 0.01 eV, or 2% of their mean size. Between gases, such shifts were within about 5% of those of PySCF with all electrons, though each metal had only two or three gases. No larger cell was tried, and no second code has repeated a film.", "lab_check": "Against hydroxyls' measured O 1s shifts in eight crystalline hydroxides and oxyhydroxides, r²SCAN's were 14% (0.16 eV) off on average, mostly too small, which passes our bar of 25%. LAK's and HSE06's were 12% off. In amorphous InGaZnO₄, ZnGa₂O₄ and ZnAl₂O₄, seven separations of O 1s from a metal's line, less the same in that metal's own oxide, were 92% (0.23 eV) off in r²SCAN, which misses that bar, though the sources themselves scatter by 0.1 to 0.3 eV. The shifts of metal–metal bonds in GaSe and InSe had the right sign and were 33% too small, but are too few for a test. No shift at a vacancy or a hydride was checked.", "series": "XPS shifts: added H atoms in amorphous Ga–Zn oxide (Ga:Zn = 1:1)", "cell": {"name": "cell 4, site 82", "atoms_with_no_defect": "Ga36 Zn36 O90", "side_Å": 12.64, "film's_density_g/cm³": 5.17}, "charge": "+1", "hydrogen_is": "a hydroxyl", "atoms_within_4_Å_of_the_defect_or_described_below,_by_their_numbers_in_this_cell,_xyz_in_Å": "H 162: 0.00 0.00 0.00; O 160: -0.35 0.04 0.91; O 152: -0.47 -0.02 -2.05; Ga 32: -2.20 0.23 0.92; Zn 42: 0.80 0.29 2.46; O 104: 1.95 -1.79 -0.98; Zn 53: -1.54 1.59 -1.94; O 158: 0.07 2.71 -1.30; O 100: -2.86 1.02 -0.63; O 142: 2.38 -0.84 1.83; Ga 33: 3.06 -0.81 0.10; Zn 50: 0.50 -3.07 -0.65; Ga 12: -1.46 -1.50 -2.43; Zn 37: 1.05 0.65 -2.98; O 156: -1.27 -2.89 -1.27; O 82: -2.96 -1.44 0.89; O 110: 3.32 1.02 0.05; O 149: -2.72 1.32 2.23", "about_this_form": ["The film doesn't go back once this defect is undone, so its changes include a lasting rearrangement."], "atoms": [{"line": "O 1s of atom 160", "is": "a hydroxyl's O", "neighbours_(and_how_many_O_each_metal_has)": "Ga at 1.86 Å (4 O), Zn at 1.95 Å (4 O); H at 0.973 Å", "from_the_defect_Å": 0.97, "in_the_perfect_film": "Ga at 1.82 Å (4 O), Zn at 1.89 Å (4 O), Zn at 1.96 Å (4 O)", "moved_from_there_Å": 0.31, "initial-state_shift_in_r²SCAN_eV": 0.94, "of_which_the_change_from_the_perfect_film_eV": 0.96, "shift_with_the_hole_eV": {"r²SCAN": 1.78, "LAK": 1.92, "HSE06": 1.83}}, {"line": "Zn 2p of atom 53", "is": "the most changed metal within 4 Å", "neighbours": "O at 1.93, 1.95, 1.95 and 2.06 Å; nearest metal Ga at 2.88 Å", "from_the_defect_Å": 2.94, "in_the_perfect_film": "O at 1.94, 1.95, 1.95 and 2.14 Å; nearest metal Ga at 2.88 Å", "moved_from_there_Å": 0.24, "initial-state_shift_in_r²SCAN_eV": 0.2, "of_which_the_change_from_the_perfect_film_eV": -0.43, "shift_with_the_hole_eV": {"r²SCAN": 0.19, "LAK": 0.18, "HSE06": 0.18}}], "other_atoms_within_4_Å": {"columns": "the atom (and its neighbours), its distance from the defect in Å, its initial-state shift in r²SCAN, and the change in that from the perfect film, in eV", "rows": ["O 152 (GaZn2, was GaZn3) 2.10 0.06 -0.26", "Ga 32 (4 O) 2.40 -0.11 0.10", "Zn 42 (4 O) 2.60 0.22 -0.03", "O 104 (Ga2Zn) 2.82 0.41 -0.02", "O 158 (Ga2Zn, was Ga2Zn2) 3.00 0.22 -0.57", "O 100 (Ga2Zn) 3.10 0.29 -0.03", "O 142 (Ga2Zn, was Ga2Zn2) 3.11 0.05 -0.05", "Ga 33 (4 O) 3.17 0.18 -0.27", "Zn 50 (4 O) 3.18 0.29 0.25", "Ga 12 (4 O) 3.20 -0.19 -0.02", "Zn 37 (4 O) 3.23 0.36 -0.09", "O 156 (GaZn2) 3.40 -0.37 0.10", "O 82 (Ga2Zn) 3.41 0.29 0.38", "O 110 (Ga2Zn, was Ga2Zn2) 3.47 -0.14 -0.74", "O 149 (GaZn2, was Ga2Zn) 3.76 -0.61 -0.44"]}, "initial-state_shifts_in_r²SCAN_of_the_cell's_89_O_other_than_a_hydroxyl's": {"mean_change_from_the_perfect_film_of_the_9_within_4_Å_eV": -0.18, "greatest_eV": {"here": 0.94, "at_the_same_sites_in_the_perfect_film": 1.13}, "number_over_+0.8_eV": {"here": 2, "at_the_same_sites_in_the_perfect_film": 2}}, "rough_addition_to_the_shifts_beside_the_defect_if_it_were_alone,_with_no_background_or_free_carriers,_as_a_point_charge_in_the_film's_calculated_static_permittivity_eV": 0.25, "mean_seconds_for_one_hole_on_16_vCPUs,_with_the_last_two_starting_from_r²SCAN's_orbitals": {"the start in PBEsol": 216, "r²SCAN": 250, "LAK": 298, "HSE06": 2457}, "run_times": ["r²SCAN ground state, with core levels and field gradients, in VASP, 2 runs (162 to 163 atoms): 352 to 428 s each on 16 vCPUs (AMD EPYC, Intel Xeon).", "single points with a core hole in r²SCAN, then LAK, then HSE06, in VASP, 2 runs (163 atoms): 3,002 to 3,444 s each on 16 vCPUs (AMD EPYC).", "LAK ground state, with core levels and field gradients, in VASP (163 atoms): 588 s on 16 vCPUs (Intel Xeon).", "HSE06 ground state, with core levels and field gradients, in VASP (163 atoms): 2,512 s on 16 vCPUs (AMD EPYC)."]}